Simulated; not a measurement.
{"formula": "La5FePb3", "space_group": "P6_3/mcm", "property": "orbital make-up of the electronic states", "method": {"name": "r²SCAN, with Löwdin's projections of the states", "program": "our DFT code", "known_error": "In our tests on 61 crystals, our DFT code and VASP agreed within 0.05 eV on a centre and 1 point on a share nine times in ten, but another choice of orbitals often changes a share by 10 to 60% of itself, and typically moves a centre by 0.1 eV, or by 0.3 for an early metal's d and 0.7 for a metal's p."}, "notes": ["Our DFT code projects the states on free atoms' orbitals, made orthogonal by Löwdin's method, and our own script averages over energy, so counts and shares are approximate.", "A shell's centre is the mean energy of the middle 80% of its filled states, over all its element's atoms, and its marks are the means around their 10% and 90% points. Its count includes its share of the bonds, so a formally empty shell has one too.", "Energies are from the Fermi level, and states are counted down to −12 eV, or −17 for La 5d, Pb 6s and Pb 6p. A shell may have gaps between its marks, so its centre is a mean and needn't be a level. Weight in a distant band can pull a mark far out, and the centre too.", "Densities of states are of both spins, and are converged to about 5%, except beside narrow peaks and in dips. Those at the Fermi level are averaged over about 0.1 eV, so beside a steep edge they take in its tail.", "The rest of the states lies in shells that aren't named, such as most elements' outer s, or in no orbital, as between the atoms. Most metals' empty p shells aren't projected on, so their neighbours' counts and shares take in part of that weight.", "The d shell of La is wide enough to take in part of the neighbours' states, so its weight in the filled states and at the Fermi level can be too high.", "The f shell of La is empty in the free atom, so its count is mixed in from other states, and its weight in the filled states and at the Fermi level depends much on the projection.", "These states are calculated without spin–orbit coupling, which would split Pb 6p.", "The remaining notes are on the crystal's structure and ground state.", "r²SCAN puts the magnetic metals Cr, Fe and Co too low in energy beside many of their compounds, so one that has been made can seem unstable, most of all where that element is among its competing phases.", "r²SCAN can give a metal moments that are too large, or that the real one lacks, and can choose the wrong order."], "values": {"filled_shells": {"La 5d": {"electrons_per_atom": 2.1, "centre_eV": -1.42, "lower_mark_eV": -5.0, "upper_mark_eV": -0.3}, "La 4f": {"electrons_per_atom": 0.1, "centre_eV": -1.01, "lower_mark_eV": -2.8, "upper_mark_eV": -0.2}, "Fe 3d": {"electrons_per_atom": 6.8, "centre_eV": -1.85, "lower_mark_eV": -2.8, "upper_mark_eV": -0.5}, "Pb 6s": {"electrons_per_atom": 1.5, "centre_eV": -8.24, "lower_mark_eV": -8.6, "upper_mark_eV": -7.4}, "Pb 6p": {"electrons_per_atom": 2.9, "centre_eV": -1.43, "lower_mark_eV": -2.6, "upper_mark_eV": -0.5}}, "states_at_the_fermi_level_per_eV_per_atom": 0.43, "mean_states_per_eV_per_atom_in_ranges_from_the_fermi_level": {"−1.5 to 0 eV": 1.09, "−0.3 to 0 eV": 0.64, "0 to 0.3 eV": 0.6, "0 to 1.5 eV": 1.03}, "shares_at_the_fermi_level_percent": {"La 5d": 64, "Fe 3d": 12, "Pb 6p": 12, "La 4f": 7, "the rest": 6}, "states_at_the_fermi_level_per_eV_per_atom_of_its_element": {"La 5d": 0.5, "La 4f": 0.051, "Fe 3d": 0.45, "Pb 6s": 0.007, "Pb 6p": 0.15}}, "structure": {"cell": {"a": 9.7, "c": 7.178}, "sites": [["La", "4d", "1/3", "2/3", 0], ["La", "6g", 0.2483, 0, 0.25], ["Fe", "2b", 0, 0, 0], ["Pb", "6g", 0.6087, 0, 0.25]], "relaxed_in": "r²SCAN", "starting_structure": "a calculated one from the Materials Project"}, "ground_state": {"method": "r²SCAN", "program": "our DFT code", "energy_above_hull_meV_per_atom": 142, "magnetic_order": "ferromagnetic"}, "notes_on_the_results": {"notes": ["Within 1.5 eV of the Fermi level the density of states, per eV and atom and averaged over about 0.1 eV, is highest (1.87) at the upper end of that range. Within 1.5 eV of the Fermi level it is lowest (0.43) at +0.05 eV."]}, "run_times": {"this_property": ["Our DFT code, r²SCAN single point with density of states (18 atoms, 5×5×5 k-mesh, 576-point k-mesh for the density of states, spin-polarised): 1.9 min on 16 vCPUs (AMD EPYC)."]}}